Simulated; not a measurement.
{"formula": "La3BiTe2", "space_group": "Immm", "property": "plasma frequency and Fermi velocity", "method": {"name": "r²SCAN+rVV10", "program": "The DFT code and BoltzTraP2 26.3.1", "known_error": "In our tests on 28 metals, its plasma frequencies missed the measured ones by 13% in the median and were mostly too high, most of all in the magnets Fe and FeSn, at 1.7 and 2.6 times the measured."}, "notes": ["BoltzTraP2 interpolated the bands from 1178 irreducible k-points. The sums over the Fermi surface are at 300 K, without spin–orbit coupling. The plasma frequency is Drude's, unscreened. All electrons are taken to have one mean free path λ, which isn't calculated. Correlations that make electrons heavier are left out."], "structure": {"cell": {"a": 4.622, "b": 6.52, "c": 13.786}, "sites": [["La", "2a", 0, 0, 0], ["La", "4i", 0, 0, 0.3337], ["Bi", "2d", 0.5, 0, 0.5], ["Te", "4j", 0.5, 0, 0.1667]], "relaxed_in": "r²SCAN+rVV10", "starting_structure": "a calculated one from the Alexandria database"}, "values": {"plasma_frequency_eV": 4.14, "rms_fermi_velocity_1e5_m_per_s": 6.47, "resistivity_times_mean_free_path_1e-16_ohm_m2": 19.0, "lowest_plasma_frequency_eV": 3.96, "highest_plasma_frequency_eV": 4.29, "resistivity_times_mean_free_path_along_best_axis_1e-16_ohm_m2": 18.2, "resistivity_times_mean_free_path_along_worst_axis_1e-16_ohm_m2": 20.3}, "ground_state": {"method": "r²SCAN+rVV10", "program": "dft", "energy_above_hull_meV_per_atom": 0, "magnetic_order": "none"}, "notes_on_the_results": {"notes": ["The plasma frequency is 4.29 eV along b, 4.16 along a and 3.96 along c, with a root mean square of 4.14. On their own k-mesh, these sums have 0.54 states per eV and atom at the Fermi level.", "The resistivity times λ is 18.2 × 10⁻¹⁶ Ω m² along b, 18.6 along a and 20.3 along c, with a harmonic mean of 19.0."]}, "run_times": {"this_property": ["r²SCAN+rVV10 single point with band energies (6 atoms, 240 k-points, bands at 66 k-points): 18 s on 4 vCPUs (AMD EPYC).", "r²SCAN+rVV10 single point with band energies, 6 runs (6 atoms, 240 k-points): from 10 s (bands at 159 k-points) to 37 s (bands at 1,178 k-points) on 16 vCPUs (AMD EPYC), summing to 1.8 min.", "BoltzTraP2, band interpolation and Boltzmann transport, 4 runs (6 atoms, 4 bands): from 4 s (66 irreducible k-points) to 11 s (1,178 irreducible k-points) on 4 vCPUs (AMD EPYC), summing to 24 s.", "Together these used 32 vCPU-minutes."]}}